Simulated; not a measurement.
{"formula": "Hg2Cl5", "space_group": "C2/c", "property": "electric field gradients and quadrupole couplings", "method": {"name": "r²SCAN+rVV10", "program": "dft", "known_error": "These runs use's own PAW data, which differ from the ground state's."}, "notes": ["The gradients are for atoms at rest. Vzz is the tensor's principal value of largest size. A coupling is the size of eQVzz/h, for the isotope's tabulated quadrupole moment Q (Stone, IAEA, INDC(NDS)-0833, 2021). A site's number counts its element's sites in the structure's order.", "Spin–orbit coupling is left out, which can move the gradients at and beside Hg. In our tests it moved some heavy elements' by next to nothing, and Bi's in Bi₂Se₃ by over half.", "We haven't compared a gradient at Hg with measurement, so the known error doesn't cover it."], "caution": "The crystal's structure or ground state is in some doubt; see the notes after the results.", "structure": {"cell": {"a": 16.458, "b": 11.227, "c": 4.284, "beta": 86.26}, "sites": [["Hg", "8f", 0.142, 0.2396, 0.3408], ["Cl", "4e", 0, 0.4723, 0.25], ["Cl", "8f", 0.0858, 0.1226, 0.9679], ["Cl", "8f", 0.1953, 0.3791, 0.6771]], "relaxed_in": "r²SCAN+rVV10", "starting_structure": "a calculated one from the Alexandria database"}, "values": {"sites": {"Hg": {"Vzz_1e21_V_per_m2": -55.6, "asymmetry": 0.03, "Vzz_axis": "towards a neighbouring Cl", "isotope": "201Hg", "quadrupole_coupling_size_MHz": 520, "highest_NQR_line_MHz": 260}, "Cl1": {"Vzz_1e21_V_per_m2": 44.5, "asymmetry": 0.39, "isotope": "35Cl", "quadrupole_coupling_size_MHz": 87.9, "highest_NQR_line_MHz": 45.0}, "Cl2": {"Vzz_1e21_V_per_m2": 24.4, "asymmetry": 0.11, "isotope": "35Cl", "quadrupole_coupling_size_MHz": 48.1, "highest_NQR_line_MHz": 24.1}, "Cl3": {"Vzz_1e21_V_per_m2": 21.0, "asymmetry": 0.16, "isotope": "35Cl", "quadrupole_coupling_size_MHz": 41.5, "highest_NQR_line_MHz": 20.9}}}, "ground_state": {"method": "r²SCAN+rVV10", "program": "dft", "energy_above_hull_meV_per_atom": 69, "magnetic_order": "none"}, "notes_on_the_results": {"notes": ["Among the atoms of Hg, Vzz lies along 2 different directions.", "At Cl1, Cl2 and Cl3, a coarser mesh of k-points may change the gradient by up to a quarter, or by 0.04 × 10²¹ V/m² where it is small.", "The remaining notes are on the crystal's structure and ground state.", "The ground state's bands, in r²SCAN+rVV10, touch or overlap only slightly, and that functional can close a real gap."]}, "run_times": {"this_property": ["r²SCAN+rVV10 single point with electric field gradients (14 atoms, 480 k-points): 57 s on 4 vCPUs (Intel Xeon).", "r²SCAN+rVV10 single point with electric field gradients on a coarser k-mesh as a check (14 atoms, 240 k-points): 64 s on 4 vCPUs (Intel Xeon).", "Together these used 8.1 vCPU-minutes."]}}